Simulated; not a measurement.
{"formula": "Mg2SBr2", "space_group": "P-3m1", "property": "band gap", "method": {"name": "HSE06, without phonons or spin–orbit coupling, but for the values that name the coupling", "program": "dft", "known_error": "In our tests on crystals other than halides to which it gave 4 to 6 eV, HSE06 missed 14 measured band gaps by 0.4 eV on average, nearly always too narrow, and 28 edges of absorption by as much, either way."}, "structure": {"cell": {"a": 3.749, "c": 9.312}, "sites": [["Mg", "2d", "1/3", "2/3", 0.1596], ["S", "1a", 0, 0, 0], ["Br", "2d", "1/3", "2/3", 0.6768]], "relaxed_in": "r²SCAN+rVV10", "starting_structure": "a calculated one from the Alexandria database"}, "values": {"band_gap_eV": 4.95, "gap_type": "indirect", "valence_top_at": "Γ", "conduction_bottom_at": "M", "least_direct_gap_eV": 5.22, "least_direct_gap_at": "Γ", "band_gap_with_spin_orbit_eV": 4.88}, "ground_state": {"method": "r²SCAN+rVV10", "program": "dft", "energy_above_hull_meV_per_atom": 8, "band_gap_eV": 4.51, "magnetic_order": "none"}, "notes_on_the_results": {"notes": ["The gap with spin–orbit coupling is HSE06's, less the 0.07 eV that the coupling takes from the gap in r²SCAN on this structure."]}, "run_times": {"this_property": ["HSE06 single point with band energies (5 atoms, 50 k-points, bands at 3 k-points): 13 s on 16 vCPUs (Intel Xeon).", "r²SCAN single point, 2 runs (5 atoms): 6 s (72 k-points) and 9 s (400 k-points) on 4 vCPUs (Intel Xeon).", "r²SCAN single point with band energies, 3 runs (5 atoms, 72 k-points): from 5 s (bands at 15 k-points) to 15 s (bands at 26 k-points) on 4 vCPUs (Intel Xeon), summing to 28 s.", "r²SCAN+SOC single point with band energies (5 atoms, 72 k-points, with a search for the band edges over many further k-points): 6 s on 16 vCPUs (Intel Xeon).", "Together these used 7.9 vCPU-minutes.", "Of these, the runs added for a study of the band edges with spin–orbit coupling (methods run: r²SCAN, r²SCAN+SOC) used 4.5 vCPU-minutes.", "A calculation may also rest on runs that weren't added for it."]}}